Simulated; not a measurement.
{"material": "amorphous Sc₀.₆Si₀.₄O₁.₀₃N₀.₄₄ on SiGe₃", "family": "amorphous insulators on silicon, germanium and other cubic channels", "design": {"channel": "SiGe3", "host": "Sc", "guest": "Si", "share": 0.4, "nitrogen": 0.3}, "what": "one cell of amorphous Sc₀.₆Si₀.₄O₁.₀₃N₀.₄₄", "formula": "Sc27N19O48Si18", "method": "Quenched from the melt with the learned potential PET-MAD, which also gave the vibrations, and relaxed with its cell in r²SCAN (our DFT code). The gap with vibrations is from one snapshot, so its difference from the gap at rest is noisy. A gap is at Γ. It passes over one filled level for every 20 anions, and up to as many empty ones that are spread over fewer than ten atoms. The optical permittivity is from r²SCAN in VASP.", "check_against_measurements": {"summary": "This method failed its check, against internal photoemission from one group on 12 channels and photoemission from seven groups on silicon. Between channels, a change in the insulator's conduction edge over the channel's valence edge was 0.68 eV off (root mean square), where 0.5 was allowed and predicting no change gives 0.70. A change of insulator was 0.69 eV off for electrons, against 0.64, and 0.87 for holes, against 0.92. Without silica, both were about twice as far off as predicting no change. Against internal photoemission, the conduction edges of insulators other than silica lay 0.5 eV too low on silicon, on average, and 0.5 eV too high on germanium. Barriers for holes were 0.7 eV too high on average, and Al₂O₃'s and HfO₂'s on silicon 0.9 to 2.3 eV too high. Nine of the alloy channels weren't compared, SiGe among them. The channel's gap, which the barrier for electrons subtracts, is unchecked, as are the density, the permittivity and the bonds.", "properties": {}}, "caveats": ["By our own rule, a cell is partly crystallised if its cations' strongest Bragg peak is over half a perfect crystal's. Glassy ones have 0.15 to 0.4 of it, and some lie between.", "The hybrid's gaps of these glasses can miss those of real films by about 2 eV either way. Silica's is 9.9 eV against a measured 8.9 (Afanas'ev and Stesmans, 2000)."], "quench_ps": 13.8, "partly_crystallised": false, "density_g_cm3": 3.056, "optical_permittivity_zz": 3.746, "gap_ev": {"r2scan": 3.196, "hse06": 4.07, "dielectric_dependent_pbe0": 4.973, "dielectric_dependent_pbe0_with_vibrations": 5.277}, "cations": {"Sc": {"anions_around": 5.519, "median_bond_angstrom": 2.142}, "Si": {"anions_around": 4.0, "median_bond_angstrom": 1.673}}, "largest_force_left_ev_angstrom": 0.021, "structure_from_learned_potential": {"lattice_angstrom": [[11.451, 0.0, 0.0], [0.0, 11.451, 0.0], [0.0, 0.0, 11.451]], "sites_fractional": [["O", 0.7266, 0.4818, 0.9129], ["Sc", 0.7632, 0.8271, 0.8016], ["Sc", 0.9144, 0.4807, 0.9332], ["Sc", 0.1723, 0.4375, 0.0712], ["Sc", 0.6364, 0.084, 0.7676], ["O", 0.8187, 0.3218, 0.5018], ["O", 0.468, 0.096, 0.8326], ["N", 0.8069, 0.0117, 0.734], ["Sc", 0.6251, 0.0835, 0.1159], ["N", 0.9836, 0.6356, 0.8964], ["O", 0.7874, 0.6499, 0.7432], ["Si", 0.3312, 0.3769, 0.7274], ["Sc", 0.0158, 0.0036, 0.0018], ["O", 0.1803, 0.8643, 0.5243], ["N", 0.1194, 0.8446, 0.9304], ["O", 0.9807, 0.7543, 0.1143], ["O", 0.3016, 0.7039, 0.8535], ["O", 0.6506, 0.9077, 0.3897], ["O", 0.9579, 0.1865, 0.6462], ["Sc", 0.4294, 0.5506, 0.8791], ["Si", 0.3628, 0.629, 0.0956], ["Si", 0.6938, 0.5986, 0.84], ["Sc", 0.7286, 0.2778, 0.321], ["Sc", 0.6187, 0.0629, 0.4335], ["O", 0.1747, 0.9617, 0.1509], ["O", 0.7834, 0.2693, 0.1234], ["Si", 0.9516, 0.0659, 0.7288], ["N", 0.8867, 0.8683, 0.9378], ["O", 0.7976, 0.0638, 0.4915], ["Sc", 0.379, 0.242, 0.9285], ["O", 0.523, 0.538, 0.4138], ["Sc", 0.5552, 0.8351, 0.9899], ["O", 0.3834, 0.6927, 0.6457], ["O", 0.0443, 0.3761, 0.9752], ["N", 0.2708, 0.2937, 0.0641], ["O", 0.549, 0.3448, 0.2611], ["Si", 0.2419, 0.5839, 0.3101], ["N", 0.0346, 0.1639, 0.1097], ["Si", 0.8923, 0.1699, 0.1548], ["O", 0.7269, 0.8245, 0.1182], ["Sc", 0.7902, 0.6811, 0.1885], ["O", 0.3206, 0.1186, 0.2478], ["Sc", 0.9421, 0.1684, 0.4666], ["Sc", 0.1281, 0.802, 0.1882], ["O", 0.7744, 0.4461, 0.3048], ["O", 0.6777, 0.9772, 0.9595], ["O", 0.3221, 0.3391, 0.3694], ["N", 0.7661, 0.7001, 0.3859], ["Si", 0.2589, 0.8029, 0.9506], ["Sc", 0.1202, 0.6899, 0.4945], ["N", 0.8406, 0.0383, 0.1096], ["O", 0.1918, 0.72, 0.3232], ["N", 0.3728, 0.897, 0.9542], ["O", 0.4784, 0.1752, 0.0689], ["O", 0.324, 0.9449, 0.7283], ["Sc", 0.1255, 0.221, 0.9481], ["Si", 0.9918, 0.7619, 0.9649], ["O", 0.5333, 0.7394, 0.32], ["O", 0.5669, 0.5828, 0.7712], ["N", 0.2298, 0.2884, 0.7856], ["N", 0.377, 0.3949, 0.5856], ["O", 0.6436, 0.1283, 0.2775], ["N", 0.0194, 0.9658, 0.6377], ["O", 0.9665, 0.442, 0.7496], ["Si", 0.7586, 0.9754, 0.5971], ["O", 0.2717, 0.0908, 0.9321], ["O", 0.3151, 0.5252, 0.0129], ["Sc", 0.1436, 0.106, 0.2495], ["Sc", 0.4889, 0.3655, 0.426], ["Sc", 0.5174, 0.5786, 0.5937], ["N", 0.1374, 0.6928, 0.6776], ["O", 0.6602, 0.4524, 0.5754], ["O", 0.1393, 0.3376, 0.5347], ["O", 0.4407, 0.3789, 0.8268], ["O", 0.6835, 0.7135, 0.9233], ["O", 0.8035, 0.8371, 0.5814], ["Sc", 0.0707, 0.313, 0.6938], ["Si", 0.7904, 0.9239, 0.0372], ["Sc", 0.4906, 0.8597, 0.6558], ["Si", 0.5179, 0.6037, 0.2867], ["O", 0.6227, 0.581, 0.1921], ["N", 0.2299, 0.543, 0.4499], ["O", 0.2905, 0.5174, 0.7592], ["Si", 0.6978, 0.3125, 0.5827], ["N", 0.0201, 0.1016, 0.8546], ["N", 0.0693, 0.058, 0.4055], ["O", 0.8451, 0.543, 0.0998], ["O", 0.5787, 0.8608, 0.797], ["O", 0.2634, 0.7344, 0.0826], ["N", 0.9391, 0.6271, 0.527], ["Sc", 0.3868, 0.2715, 0.2], ["Sc", 0.7154, 0.4403, 0.1262], ["Sc", 0.3603, 0.022, 0.1041], ["Si", 0.6354, 0.7731, 0.4125], ["N", 0.3783, 0.5875, 0.2355], ["O", 0.4749, 0.6692, 0.0204], ["O", 0.5822, 0.7397, 0.5441], ["O", 0.5145, 0.9504, 0.1289], ["N", 0.6076, 0.9967, 0.6085], ["O", 0.8902, 0.1991, 0.2984], ["Sc", 0.8043, 0.5119, 0.4595], ["Sc", 0.1529, 0.8787, 0.7077], ["O", 0.6825, 0.2422, 0.7011], ["O", 0.6131, 0.2484, 0.4799], ["Sc", 0.9696, 0.6082, 0.7152], ["Si", 0.2681, 0.653, 0.7209], ["Si", 0.2568, 0.4012, 0.4862], ["Si", 0.8713, 0.7515, 0.4823], ["Si", 0.064, 0.9441, 0.4955], ["Si", 0.3588, 0.0061, 0.8525], ["O", 0.9807, 0.8337, 0.4316], ["O", 0.1561, 0.5224, 0.2173]]}, "structure_after_r2scan": {"lattice_angstrom": [[11.012, -0.182, 0.318], [-0.182, 11.804, -0.236], [0.318, -0.236, 11.526]], "sites_fractional": [["O", 0.7278, 0.4974, 0.8811], ["Sc", 0.7586, 0.843, 0.8133], ["Sc", 0.906, 0.4819, 0.9253], ["Sc", 0.1558, 0.4228, 0.0734], ["Sc", 0.6404, 0.1004, 0.7516], ["O", 0.8343, 0.3236, 0.502], ["O", 0.4762, 0.0946, 0.8341], ["N", 0.8057, 0.0115, 0.7299], ["Sc", 0.6294, 0.0867, 0.1208], ["N", 0.976, 0.637, 0.8956], ["O", 0.7845, 0.677, 0.7355], ["Si", 0.3304, 0.3837, 0.7271], ["Sc", 0.0282, 0.9986, 0.9994], ["O", 0.1949, 0.8622, 0.5193], ["N", 0.123, 0.8428, 0.925], ["O", 0.978, 0.7501, 0.1156], ["O", 0.3069, 0.7043, 0.861], ["O", 0.6531, 0.9029, 0.3875], ["O", 0.9661, 0.1812, 0.6532], ["Sc", 0.42, 0.553, 0.8877], ["Si", 0.3416, 0.6366, 0.103], ["Si", 0.6896, 0.6141, 0.8302], ["Sc", 0.752, 0.2641, 0.3293], ["Sc", 0.6231, 0.0547, 0.4345], ["O", 0.1601, 0.9591, 0.1594], ["O", 0.7902, 0.2559, 0.137], ["Si", 0.9576, 0.0612, 0.7261], ["N", 0.891, 0.8656, 0.9455], ["O", 0.8061, 0.0658, 0.4915], ["Sc", 0.392, 0.2439, 0.9244], ["O", 0.5164, 0.5378, 0.4087], ["Sc", 0.5495, 0.8349, 0.0013], ["O", 0.38, 0.692, 0.6451], ["O", 0.036, 0.3678, 0.9563], ["N", 0.2856, 0.3081, 0.0531], ["O", 0.5586, 0.3412, 0.2532], ["Si", 0.2229, 0.5618, 0.3118], ["N", 0.0468, 0.1647, 0.0956], ["Si", 0.9026, 0.1645, 0.152], ["O", 0.7224, 0.8199, 0.1277], ["Sc", 0.7873, 0.674, 0.1733], ["O", 0.3042, 0.1361, 0.2386], ["Sc", 0.9608, 0.1716, 0.4751], ["Sc", 0.1016, 0.8101, 0.2218], ["O", 0.7797, 0.4339, 0.3131], ["O", 0.6816, 0.9642, 0.9718], ["O", 0.33, 0.3446, 0.37], ["N", 0.7745, 0.6997, 0.3719], ["Si", 0.2602, 0.8038, 0.9592], ["Sc", 0.1328, 0.6921, 0.4994], ["N", 0.8449, 0.0335, 0.1186], ["O", 0.1635, 0.6893, 0.3143], ["N", 0.3737, 0.9031, 0.9598], ["O", 0.4844, 0.1752, 0.067], ["O", 0.3286, 0.9408, 0.7359], ["Sc", 0.1245, 0.2176, 0.9285], ["Si", 0.9921, 0.7605, 0.9657], ["O", 0.5308, 0.7341, 0.3192], ["O", 0.5573, 0.5945, 0.7675], ["N", 0.2259, 0.2887, 0.7758], ["N", 0.378, 0.4058, 0.5845], ["O", 0.6469, 0.1271, 0.2852], ["N", 0.025, 0.96, 0.6351], ["O", 0.9613, 0.4536, 0.7377], ["Si", 0.7637, 0.9734, 0.5912], ["O", 0.2718, 0.0922, 0.9353], ["O", 0.281, 0.5412, 0.0178], ["Sc", 0.1272, 0.1074, 0.2489], ["Sc", 0.5008, 0.3679, 0.4229], ["Sc", 0.5122, 0.5811, 0.5908], ["N", 0.1364, 0.6996, 0.6851], ["O", 0.662, 0.4534, 0.5654], ["O", 0.1348, 0.3335, 0.5307], ["O", 0.4379, 0.3875, 0.8251], ["O", 0.677, 0.7188, 0.9266], ["O", 0.809, 0.844, 0.5616], ["Sc", 0.0657, 0.3231, 0.6939], ["Si", 0.7917, 0.9173, 0.0505], ["Sc", 0.493, 0.8534, 0.6596], ["Si", 0.5068, 0.6017, 0.2862], ["O", 0.6186, 0.5714, 0.192], ["N", 0.226, 0.5399, 0.4545], ["O", 0.2833, 0.5206, 0.7641], ["Si", 0.7021, 0.3192, 0.5781], ["N", 0.0264, 0.0841, 0.8509], ["N", 0.084, 0.0568, 0.4154], ["O", 0.8387, 0.5269, 0.0952], ["O", 0.5753, 0.858, 0.7992], ["O", 0.2521, 0.7476, 0.094], ["N", 0.943, 0.6401, 0.5214], ["Sc", 0.3856, 0.2806, 0.1941], ["Sc", 0.7087, 0.4238, 0.1574], ["Sc", 0.3548, 0.0282, 0.1075], ["Si", 0.6385, 0.7706, 0.4061], ["N", 0.3643, 0.5844, 0.2342], ["O", 0.4646, 0.6709, 0.0284], ["O", 0.5846, 0.7371, 0.5381], ["O", 0.5069, 0.959, 0.1399], ["N", 0.6073, 0.9955, 0.6075], ["O", 0.92, 0.191, 0.2973], ["Sc", 0.8153, 0.5156, 0.4581], ["Sc", 0.1516, 0.8792, 0.7167], ["O", 0.6844, 0.2554, 0.6965], ["O", 0.6185, 0.2492, 0.4793], ["Sc", 0.9624, 0.6166, 0.7158], ["Si", 0.2645, 0.6538, 0.7313], ["Si", 0.2578, 0.405, 0.4875], ["Si", 0.8795, 0.755, 0.4672], ["Si", 0.0798, 0.9424, 0.4947], ["Si", 0.3631, 0.0043, 0.8587], ["O", 0.9969, 0.837, 0.412], ["O", 0.1407, 0.4759, 0.2361]]}, "run_times": ["r²SCAN and HSE06 on the channel's crystal in our DFT code (8 atoms): 227 s on 16 vCPUs (AMD EPYC).", "melt, quench and vibrations of the glass with PET-MAD, 6 runs (112 atoms): 1,580 to 2,376 s each on 4 vCPUs (AMD EPYC, Intel Xeon).", "r²SCAN relaxation of the glass in our DFT code, 6 runs (112 atoms): 109 to 357 s each on 16 vCPUs (AMD EPYC, Intel Xeon).", "levels of the glass in our DFT code, once with HSE06 and twice with dielectric-dependent PBE0, 6 runs (112 atoms): 243 to 431 s each on 16 vCPUs (AMD EPYC, Intel Xeon).", "melt and quench of the insulator on the channel with PET-MAD, 10 runs (238 atoms): 592 to 5,732 s each on 16 vCPUs (AMD EPYC, Intel Xeon).", "r²SCAN relaxation of the stack in our DFT code, 10 runs (238 atoms): 177 to 465 s each on 16 vCPUs (AMD EPYC, Intel Xeon)."]}